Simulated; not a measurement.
{"formula": "C15H11BrO3S", "space_group": "P-1", "property": "orbital make-up of the electronic states", "method": {"name": "r²SCAN+rVV10, with Löwdin's projections of the states", "program": "our DFT code", "known_error": "In our tests on 61 crystals, our DFT code and VASP agreed within 0.05 eV on a centre and 1 point on a share nine times in ten, but another choice of orbitals often changes a share by 10 to 60% of itself, and typically moves a centre by 0.1 eV, or by 0.3 for an early metal's d and 0.7 for a metal's p."}, "notes": ["Our DFT code projects the states on free atoms' orbitals, made orthogonal by Löwdin's method, and our own script averages over energy, so counts and shares are approximate.", "A shell's centre is the mean energy of the middle 80% of its filled states, over all its element's atoms, and its marks are the means around their 10% and 90% points. Its count includes its share of the bonds, so a formally empty shell has one too.", "Energies are from the valence-band top, and states are counted down to −12 eV. A shell may have gaps between its marks, so its centre is a mean and needn't be a level. Weight in a distant band can pull a mark far out, and the centre too.", "The shares of the highest filled and the lowest empty state are means over any states that are degenerate with them. Those within 0.3 eV can differ, since a flatter band nearby can outweigh that state.", "The rest of the states lies in shells that aren't named, such as most elements' outer s, or in no orbital, as between the atoms.", "These states are calculated without spin–orbit coupling, which would split Br 4p.", "The remaining notes are on the crystal's structure and ground state.", "In a crystal of molecules, the gap in r²SCAN+rVV10 was typically 35 to 45% narrower than by G₀W₀ in our tests."], "caution": "Some of these results are doubtful; see the notes after them.", "values": {"filled_shells": {"C 2p": {"electrons_per_atom": 2.8, "centre_eV": -4.59, "lower_mark_eV": -9.3, "upper_mark_eV": -0.8}, "H 1s": {"electrons_per_atom": 0.7, "centre_eV": -5.36, "lower_mark_eV": -9.6, "upper_mark_eV": -2.9}, "O 2p": {"electrons_per_atom": 4.6, "centre_eV": -4.06, "lower_mark_eV": -7.9, "upper_mark_eV": -1.8}, "S 3p": {"electrons_per_atom": 1.7, "centre_eV": -7.41, "lower_mark_eV": -10.8, "upper_mark_eV": -4.7}, "Br 4p": {"electrons_per_atom": 4.9, "centre_eV": -2.55, "lower_mark_eV": -5.9, "upper_mark_eV": -1.0}}, "shares_within_0.3_eV_of_the_valence_band_top_percent": {"C 2p": 81, "Br 4p": 11, "O 2p": 7, "the rest": 1}, "shares_within_0.3_eV_of_the_conduction_band_bottom_percent": {"C 2p": 78, "O 2p": 7, "S 3p": 4, "Br 4p": 1, "H 1s": 1, "the rest": 9}, "shares_of_the_highest_filled_state_percent": {"C 2p": 73, "Br 4p": 16, "O 2p": 9, "the rest": 1}, "shares_of_the_lowest_empty_state_percent": {"C 2p": 76, "O 2p": 6, "S 3p": 5, "Br 4p": 2, "H 1s": 1, "the rest": 10}}, "structure": {"cell": {"a": 7.393, "b": 9.117, "c": 9.792, "alpha": 84.71, "beta": 88.84, "gamma": 79.14}, "sites": [["C", "2i", 0.0326, 0.485, 0.2881], ["C", "2i", 0.0304, 0.6695, 0.0895], ["C", "2i", 0.0586, 0.1988, 0.0044], ["C", "2i", 0.0591, 0.3954, 0.7991], ["C", "2i", 0.1549, 0.053, 0.3581], ["C", "2i", 0.1807, 0.9069, 0.3215], ["C", "2i", 0.2169, 0.4272, 0.2648], ["C", "2i", 0.2145, 0.6067, 0.0682], ["C", "2i", 0.2156, 0.0699, 0.4872], ["C", "2i", 0.2601, 0.7842, 0.4118], ["C", "2i", 0.2827, 0.1685, 0.6709], ["C", "2i", 0.3071, 0.4879, 0.154], ["C", "2i", 0.2963, 0.9498, 0.5792], ["C", "2i", 0.3182, 0.8033, 0.5416], ["C", "2i", 0.3375, 0.017, 0.6984], ["H", "2i", 0.0409, 0.5605, 0.6262], ["H", "2i", 0.0459, 0.8406, 0.9291], ["H", "2i", 0.0922, 0.1484, 0.2902], ["H", "2i", 0.128, 0.1058, 0.9484], ["H", "2i", 0.1636, 0.2286, 0.0676], ["H", "2i", 0.1398, 0.8873, 0.2201], ["H", "2i", 0.2898, 0.3372, 0.334], ["H", "2i", 0.2871, 0.6552, 0.9836], ["H", "2i", 0.2783, 0.6722, 0.379], ["H", "2i", 0.378, 0.7075, 0.6108], ["H", "2i", 0.4513, 0.4445, 0.1356], ["O", "2i", 0.2071, 0.2031, 0.5426], ["O", "2i", 0.352, 0.4357, 0.6617], ["O", "2i", 0.3966, 0.273, 0.8821], ["S", "2i", 0.2921, 0.3264, 0.759], ["Br", "2i", 0.4445, 0.9092, 0.8562]], "relaxed_in": "r²SCAN+rVV10", "starting_structure": "a measured one from the Crystallography Open Database"}, "ground_state": {"method": "r²SCAN+rVV10", "program": "our DFT code", "energy_above_hull_meV_per_atom": 270, "magnetic_order": "none"}, "notes_on_the_results": {"notes": ["What a shell has below the lowest energy that is counted, as in the 2s bands of N, O and F, is left out, so its count can be short. That limit may run through a band here, so the marks and centres of S 3p may depend on it.", "The remaining notes are on the crystal's structure and ground state.", "Its volume ends 6% smaller than in the measured structure from which it began. The calculation leaves out thermal and zero-point expansion."]}, "run_times": {"this_property": ["Our DFT code, r²SCAN+rVV10 single point with density of states (62 atoms, 36 k-points, 336-point k-mesh for the density of states): 4.6 min on 16 vCPUs (Intel Xeon)."]}}